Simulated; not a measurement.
{"series": "Mo through sheets with a six-atom hole (one ring) whose 6 rim atoms each carry one H", "what_changes": "the sheet", "about": "These values are gathered from the members' own records, and the series may have further members that aren't given here. A pair of members is compared in the methods that have both. The methods disagree on it if two put it in opposite orders, each by more than any stated margin, and it's otherwise too close to tell if one is within that margin. Signs are counted likewise. A percentage is null where the mean size is within the margin. Agreement between methods doesn't show that they're right.", "quantities": [{"quantity": "the barrier for one neutral atom to pass through, from where it lands on the upper face (0 where it falls into the opening; a low one can hide a deep trap, as it leaves out the energy to get away), in eV", "methods_and_checks": ["Plane-wave PAW DFT in our DFT code, on a neutral, free-standing sheet. r²SCAN+rVV10 (in TaS₂ and NbS₂, rev-vdW-DF2) relaxed the minima and paths, which the learned potential PET-MAD-S 1.6 proposed, and the other functionals are single points at its structures. The barriers are unchecked, as we found no measured one for a metal's passage through a known opening. Against related measurements, mostly on supported sheets or bulk crystals, r²SCAN+rVV10 missed two of our marks. Taking a top under the free atom's energy plus 0.3 eV as passable, it gave 4 of 5 reported outcomes (3 of them inferred with DFT's help), but not the only one that was blocked, Au at bilayer silica. For K on graphene it gave a binding 46% (0.46 eV) stronger, and a height just over 7% lower, than those on graphite, against marks of 25% and 7%. It met our marks on 6 bond lengths in graphene's holes (1.2% off on average; 4 are EXAFS fits of N-doped carbon powders) and on adatoms' sites and magnetism (5 of 6 right, but not Co's site). The search can miss a lower path or minimum. A second one, with other random starts and twice the effort, moved 5 of 58 random cases' barriers by over 0.1 eV: one down by 0.4 eV (53%), and four up by 8 to 14%. Another learned potential led DFT to a barrier over 0.1 eV lower in 2 of 27 (by 4 to 5%), and to such a deeper minimum in 1 of 28 (by 7% of its binding). Cells about twice as large moved 10 barriers by 0.05 eV on average (1.5% of their mean, but 45% of the smallest), and their binding energies by up to 7%, though the cases that depend most on the k-mesh weren't among them. In 4 cases VASP, on the same structures, differed by up to 0.02 eV in the barrier (at most 8%) and up to 0.13 eV in the binding energy (29% of that one)."], "members": [{"member": "graphene", "note": "A trap lies on the path, out of which the atom has to climb about 1.4 eV in r²SCAN+rVV10, more than the barrier from above.", "r²SCAN+rVV10": 0.78, "HSE06+rVV10": 0.99, "rev-vdW-DF2": 0.71, "RPBE": 0.82}, {"member": "monolayer h-BN", "note": "A trap lies on the path, out of which the atom has to climb about 2.2 eV in r²SCAN+rVV10, more than the barrier from above. In r²SCAN+rVV10 the cell's moment is 6 μB at the upper landing and 2 at the top, so the barrier assumes that the spin changes freely on the way. The top is a crossing of two electronic states, and not a smooth saddle. Other functionals would put that crossing elsewhere, so their single points there are probably too low.", "r²SCAN+rVV10": 0.79, "HSE06+rVV10": 0.8, "rev-vdW-DF2": 0.26, "RPBE": 0.6}], "agreement": {"margin": 0.1, "all methods": {"on_each_member's_sign": {"agree": 2, "disagree": 0}, "on_each_pair's_order": {"agree": 0, "disagree": 0, "too_close_to_tell": 1}}, "HSE06+rVV10 against r²SCAN+rVV10": {"on_each_member's_sign": {"agree": 2, "disagree": 0}, "on_each_pair's_order": {"agree": 0, "disagree": 0, "too_close_to_tell": 1}, "mean_difference": 0.11, "mean_absolute_difference_as_percent_of_the_mean_size": 14.0, "mean_absolute_difference_in_changes_between_members_as_percent_of_their_mean_size": null}, "rev-vdW-DF2 against r²SCAN+rVV10": {"on_each_member's_sign": {"agree": 2, "disagree": 0}, "on_each_pair's_order": {"agree": 0, "disagree": 0, "too_close_to_tell": 1}, "mean_difference": -0.3, "mean_absolute_difference_as_percent_of_the_mean_size": 38.2, "mean_absolute_difference_in_changes_between_members_as_percent_of_their_mean_size": null}, "RPBE against r²SCAN+rVV10": {"on_each_member's_sign": {"agree": 2, "disagree": 0}, "on_each_pair's_order": {"agree": 0, "disagree": 0, "too_close_to_tell": 1}, "mean_difference": -0.075, "mean_absolute_difference_as_percent_of_the_mean_size": 14.6, "mean_absolute_difference_in_changes_between_members_as_percent_of_their_mean_size": null}}}, {"quantity": "the atom's binding energy in the deepest minimum that was found at the opening with the sheet's atoms in their places, from the free atom (positive where it binds), in eV", "methods_and_checks": ["Plane-wave PAW DFT in our DFT code, on a neutral, free-standing sheet. r²SCAN+rVV10 (in TaS₂ and NbS₂, rev-vdW-DF2) relaxed the minima and paths, which the learned potential PET-MAD-S 1.6 proposed, and the other functionals are single points at its structures. The barriers are unchecked, as we found no measured one for a metal's passage through a known opening. Against related measurements, mostly on supported sheets or bulk crystals, r²SCAN+rVV10 missed two of our marks. Taking a top under the free atom's energy plus 0.3 eV as passable, it gave 4 of 5 reported outcomes (3 of them inferred with DFT's help), but not the only one that was blocked, Au at bilayer silica. For K on graphene it gave a binding 46% (0.46 eV) stronger, and a height just over 7% lower, than those on graphite, against marks of 25% and 7%. It met our marks on 6 bond lengths in graphene's holes (1.2% off on average; 4 are EXAFS fits of N-doped carbon powders) and on adatoms' sites and magnetism (5 of 6 right, but not Co's site). The search can miss a lower path or minimum. A second one, with other random starts and twice the effort, moved 5 of 58 random cases' barriers by over 0.1 eV: one down by 0.4 eV (53%), and four up by 8 to 14%. Another learned potential led DFT to a barrier over 0.1 eV lower in 2 of 27 (by 4 to 5%), and to such a deeper minimum in 1 of 28 (by 7% of its binding). Cells about twice as large moved 10 barriers by 0.05 eV on average (1.5% of their mean, but 45% of the smallest), and their binding energies by up to 7%, though the cases that depend most on the k-mesh weren't among them. In 4 cases VASP, on the same structures, differed by up to 0.02 eV in the barrier (at most 8%) and up to 0.13 eV in the binding energy (29% of that one)."], "members": [{"member": "graphene", "note": "In r²SCAN+rVV10 a minimum with an atom of the sheet out of its place lies 0.59 eV deeper.", "r²SCAN+rVV10": 0.56, "HSE06+rVV10": 0.59, "rev-vdW-DF2": 0.92, "RPBE": 0.24}, {"member": "monolayer h-BN", "note": "In r²SCAN+rVV10 a minimum with an atom of the sheet out of its place lies 1.44 eV deeper. The top is a crossing of two electronic states, and not a smooth saddle. Other functionals would put that crossing elsewhere, so their single points there are probably too low.", "r²SCAN+rVV10": 0.32, "HSE06+rVV10": 0.28, "rev-vdW-DF2": 0.33, "RPBE": -0.08}], "agreement": {"margin": 0.1, "all methods": {"on_each_member's_sign": {"agree": 1, "disagree": 0, "too_close_to_tell": 1}, "on_each_pair's_order": {"agree": 1, "disagree": 0}}, "HSE06+rVV10 against r²SCAN+rVV10": {"on_each_member's_sign": {"agree": 2, "disagree": 0}, "on_each_pair's_order": {"agree": 1, "disagree": 0}, "mean_difference": -0.005, "mean_absolute_difference_as_percent_of_the_mean_size": 8.0, "mean_absolute_difference_in_changes_between_members_as_percent_of_their_mean_size": 29.2}, "rev-vdW-DF2 against r²SCAN+rVV10": {"on_each_member's_sign": {"agree": 2, "disagree": 0}, "on_each_pair's_order": {"agree": 1, "disagree": 0}, "mean_difference": 0.185, "mean_absolute_difference_as_percent_of_the_mean_size": 42.0, "mean_absolute_difference_in_changes_between_members_as_percent_of_their_mean_size": 145.8}, "RPBE against r²SCAN+rVV10": {"on_each_member's_sign": {"agree": 1, "disagree": 0, "too_close_to_tell": 1}, "on_each_pair's_order": {"agree": 1, "disagree": 0}, "mean_difference": -0.36, "mean_absolute_difference_as_percent_of_the_mean_size": 81.8, "mean_absolute_difference_in_changes_between_members_as_percent_of_their_mean_size": 33.3}}}]}